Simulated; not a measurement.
{"formula": "Rh3SeI7", "space_group": "P3m1", "property": "relaxed structure and formation energy", "method": {"name": "r²SCAN+rVV10", "program": "our DFT code", "known_error": "On layered crystals in our tests, it missed measured formation enthalpies by 0.08 eV per atom and volumes by 1.9% on average. Its competing phases and elements may have used any of our builds. Put on one zero, their energies agreed within 0.13 meV per atom in nine of ten, but about one magnetic run in fifty ended in another state."}, "notes": ["The values with spin–orbit coupling rest on a further run, with no atom moved. All the others leave it out. In our tests on six compounds, our DFT code and VASP differed by 0.01 eV per atom on average in the coupling's effect on the formation energy.", "The hull is built from a list of measured and predicted phases of these elements, in the same method. Most of those were relaxed by a learned potential and then loosely by DFT, which in a few left the potential's cell as it was.", "In our tests the cohesive energies of 22 transition metals missed by 0.4 eV per atom on average, and a compound carries its elements' errors in proportion.", "A label such as I1 counts that element's sites, in the structure's order.", "The formation energy is relative to fcc Rh, trigonal Se and solid I₂.", "Our list of phases has no other structure of this formula, so none was compared.", "With spin–orbit coupling a gap in r²SCAN+rVV10 is usually too narrow, so it needn't be nearer the real one than the gap without."], "caution": "Some of these results are doubtful; see the notes after them.", "structure": {"cell": {"a": 7.765, "c": 6.24}, "sites": [["Rh", "3d", 0.1618, 0.8382, 0], ["Se", "1a", 0, 0, 0.1906], ["I", "1b", "1/3", "2/3", 0.7679], ["I", "3d", 0.4974, 0.5026, 0.2393], ["I", "3d", 0.839, 0.161, 0.7545]], "relaxed_in": "r²SCAN+rVV10", "before_relaxation": {"source": "a calculated one, made by putting other elements into a structure from the Materials Project or the Crystallography Open Database and relaxing it with the learned potential PET-OMat", "space_group": "P3m1", "cell": {"a": 7.858, "c": 7.292}, "sites": [["Rh", "3d", 0.1619, 0.8381, 0], ["Se", "1a", 0, 0, 0.1613], ["I", "1b", "1/3", "2/3", 0.7983], ["I", "3d", 0.4941, 0.5059, 0.2049], ["I", "3d", 0.8403, 0.1597, 0.7923]]}}, "values": {"formation_energy_eV_per_atom": -0.344, "energy_above_hull_meV_per_atom": 36, "cohesive_energy_eV_per_atom": 3.1, "band_gap_eV": 0.8, "gap_is_direct": false, "least_direct_gap_eV": 0.83, "density_g_per_cm3": 6.5, "volume_Å3_per_atom": 29.63, "magnetic_order": "none", "formation_energy_with_spin_orbit_eV_per_atom": -0.333, "band_gap_with_spin_orbit_eV": 0.62, "least_direct_gap_with_spin_orbit_eV": 0.72, "dimensions_of_bonding": 2, "is_polar": true, "nearest_neighbours_Å": {"Rh–Se": 2.48, "Rh–I": 2.66}, "neighbours": {"Rh": "1 Se at 2.48 Å and 5 I (2 at 2.66, 2 at 2.71 and 1 at 2.72 Å) [RhSeI₅ octahedron, angles 85 to 97°]", "Se": "3 Rh at 2.48 Å", "I1": "3 Rh at 2.72 Å", "I2": "2 Rh at 2.71 Å (95° apart)", "I3": "2 Rh at 2.66 Å (90° apart)"}, "shortest_distances_of_other_pairs_Å": {"Rh–Rh": 3.77}, "lowest_mixture_of_other_formulas": [{"formula": "RhI3", "space_group": "C2/m", "share_of_atoms": 0.849, "formation_energy_eV_per_atom": -0.356, "structure_is_from": "the Materials Project"}, {"formula": "Rh2Se3", "space_group": "Pbcn", "share_of_atoms": 0.151, "formation_energy_eV_per_atom": -0.523, "structure_is_from": "the Materials Project"}], "energy_above_that_mixture_meV_per_atom": 36}, "notes_on_the_results": {"notes": ["DFT reaches this structure both by itself and after a learned potential has taken the relaxation's first steps. No distortion of lower symmetry was looked for, except any that an order of spins or orbitals brings, so the crystal may be unstable against one.", "Through its 1 Se and 5 I, Rh shares edges with 4 Rh.", "The strongest bonds, judged by their lengths, form layers, and the shortest contact between those is I–I at 3.95 Å.", "No moments survive from a start with parallel spins.", "The band gap is indirect, from K to M. At their nearest, the two edges' k-points lie 0.27 Å⁻¹ apart. The least direct gap lies at K.", "In our tests on compounds of Rh, Ir, Pd, Pt or Au with oxygen or a halogen, so narrow a gap in r²SCAN+rVV10 was typically 45 to 65% narrower than HSE06's, which may itself be too wide."]}, "run_times": {"relaxation_and_ground_state": ["Our DFT code, r²SCAN+rVV10 single point, 5 runs (11 atoms): from 13 s (144 k-points) to 49 s (36 k-points, spin-polarised) on 4 vCPUs, summing to 2.7 min.", "Our DFT code, r²SCAN+rVV10 relaxation, 2 runs (11 atoms): 12 s (150 k-points, 2 steps) and 16 s (80 k-points, 7 steps) on 16 vCPUs (Intel Xeon).", "Our DFT code, r²SCAN+rVV10 relaxation, 2 runs (11 atoms, 6 steps): 17 s (18 k-points) and 31 s (36 k-points) on 4 vCPUs (Intel Xeon).", "Our DFT code, r²SCAN+rVV10 single point with band energies (11 atoms, 80 k-points, bands at 69 k-points): 19 s on 16 vCPUs (Intel Xeon).", "Our DFT code, r²SCAN+rVV10 single point with band energies (11 atoms, 80 k-points, bands at 11 k-points): 27 s on 4 vCPUs (Intel Xeon).", "Our DFT code, r²SCAN+rVV10+SOC single point with band energies, 2 runs (11 atoms, 48 k-points): 23 s (with a search for the band edges over many further k-points) and 28 s (bands at 10 k-points) on 16 vCPUs (Intel Xeon).", "Together these used 42 vCPU-minutes."]}}